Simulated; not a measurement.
{"formula": "LiMgHf2Rh4", "space_group": "R-3m", "property": "electric field gradients and quadrupole couplings", "method": {"name": "r²SCAN", "program": "dft", "known_error": "In our tests on 74 crystals, 83 quadrupole couplings of various elements lay typically 10% from the measured ones, and within 25% four times in five, though small ones can be far off."}, "notes": ["The gradients are for atoms at rest. Vzz is the tensor's principal value of largest size. A coupling is the size of eQVzz/h, for the isotope's tabulated quadrupole moment Q (Stone, IAEA, INDC(NDS)-0833, 2021). A site's number counts its element's sites in the structure's order.", "Spin–orbit coupling is left out, which can move the gradients at and beside Hf. In our tests it moved some heavy elements' by next to nothing, and Bi's in Bi₂Se₃ by over half."], "caution": "Some of these results are doubtful; see the notes after them.", "structure": {"cell": {"a": 4.43, "c": 21.713}, "sites": [["Li", "3a", 0, 0, 0], ["Mg", "3b", 0, 0, 0.5], ["Hf", "6c", 0, 0, 0.252], ["Rh", "6c", 0, 0, 0.1247], ["Rh", "6c", 0, 0, 0.3747]], "relaxed_in": "r²SCAN", "starting_structure": "a calculated one from the Alexandria database"}, "values": {"sites": {"Li": {"Vzz_1e21_V_per_m2": -0.01}, "Mg": {"Vzz_1e21_V_per_m2": 0.06, "asymmetry": 0.0, "Vzz_axis": "along c (towards a neighbouring Rh)", "isotope": "25Mg", "quadrupole_coupling_size_MHz": 0.305, "highest_NQR_line_MHz": 0.092}, "Hf": {"Vzz_1e21_V_per_m2": 0.19, "asymmetry": 0.0, "isotope": "177Hf", "quadrupole_coupling_size_MHz": 15.9, "highest_NQR_line_MHz": 3.4}, "Rh1": {"Vzz_1e21_V_per_m2": -0.92, "asymmetry": 0.0}, "Rh2": {"Vzz_1e21_V_per_m2": 1.06, "asymmetry": 0.0}}}, "ground_state": {"method": "r²SCAN", "program": "dft", "energy_above_hull_meV_per_atom": 0, "magnetic_order": "none"}, "notes_on_the_results": {"notes": ["At Li, Hf, Rh1 and Rh2, a coarser mesh of k-points may change the gradient by up to a quarter, or by 0.04 × 10²¹ V/m² where it is small.", "At Li the asymmetry comes out as 0.00, and 7Li's coupling and highest NQR line as 0.0054 and 0.0027 MHz. Only Vzz is given as a value, and it shows only that the gradient is near zero, since in a metal so small a one may be mostly the k-mesh's noise."]}, "run_times": {"this_property": ["r²SCAN single point with electric field gradients (8 atoms, 4,000 k-points): 20 s on 16 vCPUs (Intel Xeon).", "r²SCAN single point with electric field gradients (8 atoms, 1,372 k-points): 30 s on 4 vCPUs (Intel Xeon).", "Together these used 7.3 vCPU-minutes."]}}